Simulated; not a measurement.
{"formula": "ZnSn2O5", "space_group": "Cmcm", "property": "Bader charges", "method": {"name": "r²SCAN, with Bader's analysis of the density", "program": "our DFT code", "known_error": "In our tests on over 100 crystals, our DFT code's and VASP's mean charges of an element differed by 0.01 e in the median, and by about 0.3 e at most, in perchlorates, where our DFT code's match a calculation with all the electrons."}, "notes": ["A Bader charge is not an oxidation state: in a salt it's usually smaller, and in an alloy it also counts how the atoms share the space.", "Our own script averages the atoms' charges, and gives any maximum of the density on a bond between two like atoms of a non-metal or metalloid to those atoms.", "The values leave out spin–orbit coupling.", "The remaining notes are on the crystal's structure and ground state.", "The gap of an oxide of Zn, Cd, In or tetravalent Sn in r²SCAN is often half the real one."], "values": {"mean_charges_e": {"Zn": 1.39, "Sn": 2.58, "O": -1.31}, "mean_basin_volumes_Å3": {"Zn": 9.9, "Sn": 10.5, "O": 14.6}}, "structure": {"cell": {"a": 3.937, "b": 10.326, "c": 10.28}, "sites": [["Zn", "4c", 0, 0.1823, 0.25], ["Sn", "8f", 0, 0.1368, 0.567], ["O", "4c", 0, 0.7752, 0.25], ["O", "8f", 0, 0.0513, 0.1135], ["O", "8f", 0, 0.3076, 0.06]], "relaxed_in": "r²SCAN", "starting_structure": "a calculated one from the Alexandria database"}, "ground_state": {"method": "r²SCAN", "program": "our DFT code", "energy_above_hull_meV_per_atom": 85, "magnetic_order": "none"}, "run_times": {"this_property": ["Our DFT code, r²SCAN single point with Bader charges (16 atoms, 180 k-points): 18 s on 4 vCPUs (AMD EPYC)."]}}